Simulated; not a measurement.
{"formula": "Cd(H2PO3)2·H2O", "space_group": "P-1", "property": "band gap", "method": {"name": "HSE06, without phonons or spin–orbit coupling, but for the values that name the coupling", "program": "dft"}, "notes": ["HSE06's band edges were sought on its k-mesh, at points where the ground state's bands lie at or near their edges, and where its own levels pointed to a narrower gap. So a place that symmetry doesn't fix is usually taken from those bands, and is only rough.", "Coordinates of k are in the reciprocal axes of the conventional cell."], "structure": {"cell": {"a": 6.739, "b": 7.369, "c": 7.902, "alpha": 113.59, "beta": 111, "gamma": 94.9}, "sites": [["Cd", "2i", 0.0706, 0.2651, 0.3712], ["H", "2i", 0.1368, 0.8435, 0.0646], ["H", "2i", 0.1357, 0.4377, 0.9404], ["H", "2i", 0.31, 0.7698, 0.9758], ["H", "2i", 0.3714, 0.9501, 0.5994], ["H", "2i", 0.3944, 0.2551, 0.1264], ["H", "2i", 0.4841, 0.3104, 0.6987], ["P", "2i", 0.188, 0.2582, 0.8401], ["P", "2i", 0.3888, 0.7477, 0.5311], ["O", "2i", -0.0018, 0.0799, 0.7678], ["O", "2i", 0.1577, 0.7758, 0.9397], ["O", "2i", 0.1908, 0.6217, 0.5213], ["O", "2i", 0.2508, 0.2716, 0.6788], ["O", "2i", 0.3686, 0.6744, 0.3094], ["O", "2i", 0.3888, 0.2529, 0.3262], ["O", "2i", 0.4083, 0.2571, 0.0043]], "relaxed_in": "r²SCAN+rVV10", "starting_structure": "a measured one from the Crystallography Open Database"}, "values": {"band_gap_eV": 6.98, "gap_type": "indirect", "valence_top_at": "near k = (0.31, −0.2, 0.1)", "conduction_bottom_at": "near k = (0.05, −0.27, 0.14)", "least_direct_gap_eV": 7.02, "least_direct_gap_at": "near k = (0.06, −0.29, 0.22)", "band_gap_with_spin_orbit_eV": 6.98}, "ground_state": {"method": "r²SCAN+rVV10", "program": "dft", "energy_above_hull_meV_per_atom": 9, "band_gap_eV": 5.77, "magnetic_order": "none"}, "notes_on_the_results": {"notes": ["At their nearest, the two edges' k-points lie 0.28 Å⁻¹ apart.", "Spin–orbit coupling doesn't change the gap in r²SCAN on this structure, and so is taken not to change HSE06's."], "on_the_method": {"known_error": "In our tests on 19 crystals other than halides to which it gave over 6 eV, HSE06 missed the measured gap, mostly an edge of absorption, by 0.65 eV on average, and was usually too narrow."}}, "run_times": {"this_property": ["HSE06 single point with band energies (32 atoms, 3×3×3 k-mesh, bands at 10 k-points): 37 s on 16 vCPUs (AMD EPYC).", "r²SCAN single point, 2 runs (32 atoms): 7 s (36 k-points) and 15 s (150 k-points) on 16 vCPUs (AMD EPYC).", "r²SCAN single point with band energies, 3 runs (32 atoms, 36 k-points): from 11 s (bands at 53 k-points) to 18 s (bands at 125 k-points) on 16 vCPUs (AMD EPYC), summing to 41 s.", "r²SCAN+SOC single point with band energies (32 atoms, 36 k-points, with a search for the band edges over many further k-points): 19 s on 16 vCPUs (AMD EPYC).", "Together these used 32 vCPU-minutes.", "Of these, the runs added for a study of the band edges with spin–orbit coupling (methods run: r²SCAN, r²SCAN+SOC) used 22 vCPU-minutes.", "A calculation may also rest on runs that weren't added for it."]}}